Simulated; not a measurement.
{"formula": "YRuRh2Ga4", "space_group": "R-3m", "property": "plasma frequency and Fermi velocity", "method": {"name": "r²SCAN", "program": "The DFT code and BoltzTraP2 26.3.1", "known_error": "In our tests on 28 metals, its plasma frequencies missed the measured ones by 13% in the median and were mostly too high, most of all in the magnets Fe and FeSn, at 1.7 and 2.6 times the measured."}, "notes": ["BoltzTraP2 interpolated the bands from 198 irreducible k-points. The sums over the Fermi surface are at 300 K, without spin–orbit coupling. The plasma frequency is Drude's, unscreened. All electrons are taken to have one mean free path λ, which isn't calculated. Correlations that make electrons heavier are left out."], "structure": {"cell": {"a": 4.185, "c": 25.702}, "sites": [["Y", "3a", 0, 0, 0], ["Ru", "3b", 0, 0, 0.5], ["Rh", "6c", 0, 0, 0.2385], ["Ga", "6c", 0, 0, 0.1327], ["Ga", "6c", 0, 0, 0.4015]], "relaxed_in": "r²SCAN", "starting_structure": "a calculated one from the Alexandria database"}, "values": {"plasma_frequency_eV": 3.9, "rms_fermi_velocity_1e5_m_per_s": 5.44, "resistivity_times_mean_free_path_1e-16_ohm_m2": 18.2, "lowest_plasma_frequency_eV": 1.93, "highest_plasma_frequency_eV": 4.58, "resistivity_times_mean_free_path_along_best_axis_1e-16_ohm_m2": 13.2, "resistivity_times_mean_free_path_along_worst_axis_1e-16_ohm_m2": 73.6}, "ground_state": {"method": "r²SCAN", "program": "dft", "energy_above_hull_meV_per_atom": 55, "magnetic_order": "none"}, "notes_on_the_results": {"notes": ["The plasma frequency is 4.58 eV in the ab plane and 1.93 along c, with a root mean square of 3.90. On their own k-mesh, these sums have 0.32 states per eV and atom at the Fermi level.", "The resistivity times λ is 13.2 × 10⁻¹⁶ Ω m² in the ab plane and 73.6 along c, with a harmonic mean of 18.2."]}, "run_times": {"this_property": ["r²SCAN single point with band energies (8 atoms, 432 k-points, bands at 80 k-points): 17 s on 4 vCPUs (AMD EPYC).", "r²SCAN single point with band energies, 2 runs (8 atoms, 432 k-points): 10 s (bands at 198 k-points) and 14 s (bands at 320 k-points) on 16 vCPUs (AMD EPYC).", "BoltzTraP2, band interpolation and Boltzmann transport, 2 runs (8 atoms, 5 bands): 6 s (80 irreducible k-points) and 7 s (198 irreducible k-points) on 4 vCPUs (AMD EPYC).", "Together these used 8.4 vCPU-minutes."]}}